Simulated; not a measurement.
{"formula": "Ga2TeSe4", "space_group": "I4/m", "property": "point defect", "of": {"defect": "As on Se's site"}, "method": {"name": "r²SCAN+rVV10 supercell at one k-point, searched from several starting structures in PBEsol, corrected for its size, and set against HSE06's band edges", "program": "VASP 6.6.1, with our DFT code for the band edges and the permittivity, and pydefect 0.10.1 for the correction", "known_error": "Twenty-four acceptors' levels were 0.26 eV from measured ones on average, and mostly too deep, and localised holes were up to 0.8 eV too deep; formation energies were 0.5 eV off for Schottky and Frenkel pairs, nearly all in halides, and a like calculation of neutral oxygen vacancies was 0.8 eV off."}, "notes": ["Charges from +1 to −1 were calculated, in a supercell of 56 atoms whose images lie 12.4 Å apart. There, at one mean-value k-point, away from Γ, VASP relaxed nine defect structures with PBEsol, and then, with r²SCAN+rVV10, the best at each charge that the defect held. A relaxation stops, often at its first step in the second functional, once it is predicted to gain under 4 meV more in the first or 8 meV in the second, and that gain is counted. One that runs out of steps may have up to 50 meV left. The size correction (after Kumagai and Oba) uses a static permittivity of 10 to 23 by axis.", "The remaining notes are on the crystal's structure and ground state.", "The gap in r²SCAN+rVV10 is typically 20 to 30% too narrow, by our tests."], "caution": "Some of these results are doubtful; see the notes after them.", "values": {"host_band_gap_eV": 2.2, "stable_charges": [1, 0, -1], "transition_levels": [{"charges": "+1/0", "above_valence_band_eV": null, "below_conduction_band_eV": null}, {"charges": "0/-1", "above_valence_band_eV": 0.47, "below_conduction_band_eV": 1.73, "kind": "hole localised at the defect"}], "formation_energy_with_fermi_level_at_valence_band_top_eV": {"+1": 1.43, "0": 1.56, "-1": 2.03}, "formation_energy_with_fermi_level_in_mid_gap_eV": 0.93, "growth_for_these_energies": {"favours_the_defect": "most", "chemical_potentials_from_elements_at_0_K_eV": {"As": -0.2, "Se": -0.09}, "in_equilibrium_with": ["elemental Te", "solid Ga₂Se₃ from the Materials Project", "solid As₂Se₃ from the Materials Project"]}, "unpaired_electrons": {"+1": 0, "0": 1, "-1": 0}}, "structure": {"cell": {"a": 7.509, "c": 6.402}, "sites": [["Ga", "4d", 0, 0.5, 0.25], ["Te", "2a", 0, 0, 0], ["Se", "8h", 0.1769, 0.3329, 0]], "relaxed_in": "r²SCAN+rVV10", "starting_structure": "a calculated one, made by putting other elements into a structure from the Materials Project or the Crystallography Open Database and relaxing it with the learned potential PET-OMat"}, "ground_state": {"method": "r²SCAN+rVV10", "program": "our DFT code", "energy_above_hull_meV_per_atom": 0, "magnetic_order": "none"}, "notes_on_the_results": {"notes": ["Aligned by the mean electrostatic potential, HSE06's valence-band top lies 0.29 eV below r²SCAN+rVV10's, and its conduction-band bottom 0.19 eV above r²SCAN+rVV10's, whose gap is 1.72 eV with the supercell's settings. These values leave out spin–orbit coupling, which hardly changes the ground state's gap. Unless it is said below, a deep level stays put while those edges move, so its depth changes by that edge's shift.", "The level (+1/0) isn't settled, since if the localised hole comes out too deep, it comes out too near the valence band. The crossing (+1/−1) doesn't depend on that, and lies 0.30 eV above the valence-band top. At the level (0/−1) the hole is localised on and around one Te (one with 1 As and 2 Se neighbours). Its energy is taken from the orbital that it empties, in the distorted cell with that orbital filled, since r²SCAN would spread it out, and moves with the valence-band top from r²SCAN to HSE06. In our tests holes that spread this far over their neighbours came out 0.2 to 0.3 eV too deep in a cell of the usual size.", "At a charge of −1, it has 2 Ga at 2.42 Å and 1 Te at 2.63 Å, where Se had 2 Ga at 2.43 Å and 1 Te at 2.83 Å. At a charge of +1, it has 2 Ga at 2.48 Å and 1 Te at 2.63 Å, where Se had 2 Ga at 2.43 Å and 1 Te at 2.83 Å. At a charge of 0 the defect has the localised hole. 40% of its orbital is on one Te, with 17% on one Se and 8% on one As nearby. The Te's bond to As, of 2.63 Å, hardly changes, and its 2 bonds to Se, of 2.82 to 2.85 Å, shorten by 0.01 Å. The Te moves 0.35 Å out of the plane of those three.", "The following capture's numbers are only for information, and aren't settled, since the carrier is loosely trapped, and in GaN such a one's emission came out 0.8 eV too low. At a charge of 0 the defect can capture an electron from the conduction-band bottom, which frees 1.73 eV. The atoms then move, by 4.7 amu^½ Å in mass-weighted distance, and give 0.42 eV to phonons, so the emission peaks at 1.31 eV. Of that relaxation, 0.10 eV is the correction for the cell's size, mostly for the ions' polarisation beyond it. The motion and its forces are only those within the cell. By the forces that set off that motion, the phonons' mean energy is 17 meV, and so the Huang–Rhys factor is 25. That makes the band 0.20 eV wide at half its height in the cold, and 0.35 eV at 300 K. The two states' parabolas cross 1.0 eV up, which is the classical barrier to capture without light. Any error in HSE06's gap passes into these energies.", "These numbers aren't settled, and are only for information. Counted from the valence-band top, the runs put the level (+1/0) at 0.13 eV.", "With the Fermi level less than 0.17 eV below the conduction-band bottom its energy is below zero, so it would form until it had pushed the Fermi level back.", "The charge 0 is stable by only 0.17 eV, which is within this method's error, so it may not be stable at all. Only the nearest neighbours are listed, so longer bonds may be left out."]}, "run_times": {"this_property": ["Our DFT code, r²SCAN single point, 2 runs (7 atoms): 6 s (45 k-points) and 11 s (6×6×6 k-mesh) on 4 vCPUs (AMD EPYC).", "Our DFT code, r²SCAN single point with band energies, 3 runs (7 atoms, 45 k-points): from 6 s to 9 s (both of those: bands at 45 k-points) on 4 vCPUs (AMD EPYC), summing to 24 s.", "Our DFT code, HSE06 single point with band energies (7 atoms, 45 k-points, bands at 8 k-points): 3.1 min on 16 vCPUs (Intel Xeon).", "Our DFT code, r²SCAN single point with band energies (7 atoms, 108 k-points, bands at 4 k-points): 7 s on 4 vCPUs (Intel Xeon).", "Our DFT code, r²SCAN DFPT Γ-point phonons, permittivity and Born charges with their ground state (7 atoms, 96 k-points, further k-points of its own for the field's response): 39 s on 16 vCPUs (Intel Xeon).", "pydefect, finite-size charge corrections, 39 runs: 2 to 3 s each on 4 vCPUs (AMD EPYC), summing to 1.7 min.", "Its runs, timed or not, include those on the perfect crystal, and any on an element, but not those behind its hull of competing phases."]}}